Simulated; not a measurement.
{"formula": "YPdAl3", "space_group": "P2_1/m", "property": "Bader charges", "method": {"name": "r²SCAN, with Bader's analysis of the density", "program": "our DFT code", "known_error": "In our tests on over 100 crystals, our DFT code's and VASP's mean charges of an element differed by 0.01 e in the median, and by about 0.3 e at most, in perchlorates, where our DFT code's match a calculation with all the electrons."}, "notes": ["Sites are numbered by element in the order of the structure's list, and are given only where an element's atoms differ by 0.05 e or more.", "A Bader charge is not an oxidation state: in a salt it's usually smaller, and in an alloy it also counts how the atoms share the space.", "Our own script averages the atoms' charges, and gives any maximum of the density on a bond between two like atoms of a non-metal or metalloid to those atoms.", "Electrons between the atoms, as in an electride, count as an atom's unless the density has a maximum there."], "caution": "The crystal's structure or ground state is in some doubt; see the notes after the results.", "structure": {"cell": {"a": 6.768, "b": 4.173, "c": 6.846, "beta": 105.09}, "sites": [["Y", "2e", 0.193, 0.25, 0.1735], ["Pd", "2e", 0.4525, 0.25, 0.7377], ["Al", "2e", 0.076, 0.25, 0.6453], ["Al", "2e", 0.6609, 0.25, 0.4833], ["Al", "2e", 0.6751, 0.25, 0.0986]], "relaxed_in": "r²SCAN", "starting_structure": "a calculated one from the Alexandria database"}, "values": {"mean_charges_e": {"Y": 1.53, "Pd": -3.41, "Al": 0.63}, "charges_of_unlike_sites_e": {"Al1": 0.01, "Al2": 1.16, "Al3": 0.7}, "mean_basin_volumes_Å3": {"Y": 17.1, "Pd": 31.2, "Al": 15.0}}, "ground_state": {"method": "r²SCAN", "program": "our DFT code", "energy_above_hull_meV_per_atom": 56, "magnetic_order": "none"}, "notes_on_the_results": {"notes": ["The remaining notes are on the crystal's structure and ground state.", "Another structure of this formula, one built by analogy with a form of YNiAl₃, in space group Pnma, lies 13 meV per atom below the crystal."]}, "run_times": {"this_property": ["Our DFT code, r²SCAN single point with Bader charges (10 atoms, 480 k-points): 15 s on 16 vCPUs (AMD EPYC)."]}}